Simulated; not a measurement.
{"formula": "ZrCoBC", "space_group": "P4/nmm", "property": "magnetic moments under pressure", "method": {"name": "r²SCAN, from cells of slightly less and more volume with the shape and atoms relaxed, at 0 K", "program": "dft", "known_error": "In our tests of r²SCAN on three strongly magnetic metals, the net moment's fall with pressure was within 12% of the measured one in two of them, but three times too small in YFe₂, and in 29 crystals whose d ln m/d ln V was 1 or more, another meta-GGA found no magnetic order in half, and typically differed by a factor of two in the rest."}, "notes": ["The remaining notes are on the crystal's structure and ground state.", "r²SCAN puts the magnetic metals Cr, Fe and Co too low in energy beside many of their compounds, so one that has been made can seem unstable, most of all where that element is among its competing phases."], "caution": "The crystal's structure or ground state is in some doubt; see the notes after the results.", "values": {"log_moment_slope_with_log_volume": null, "hydrostatic_bulk_modulus_GPa": 242}, "structure": {"origin_choice": 2, "cell": {"a": 3.373, "c": 7.413}, "sites": [["Zr", "2c", 0.25, 0.25, 0.3395], ["Co", "2a", 0.75, 0.25, 0], ["B", "2c", 0.25, 0.25, 0.8496], ["C", "2c", 0.25, 0.25, 0.6388]], "relaxed_in": "r²SCAN", "starting_structure": "a calculated one from the Alexandria database"}, "ground_state": {"method": "r²SCAN", "program": "dft", "energy_above_hull_meV_per_atom": 17, "magnetic_order": "ferromagnetic", "kind_of_order_is_decided_in_this_method": false}, "notes_on_the_results": {"notes": ["With 2% less and more volume (steps of 0.02 in ln V), and the shape and atoms relaxed, in the same magnetic order, the pressure changes by +5.04 and −4.64 GPa, which is a bulk modulus of 242 GPa. Each 1% of volume changes a by 0.34% and c by 0.32%.", "The moments are too weak for a slope, at 0.043 μB per atom. From the squeezed cell to the stretched one, the integral of the spin density's size is 0.041, 0.043 and 0.046 μB per atom.", "The remaining notes are on the crystal's structure and ground state.", "The magnetic order is undecided, since the lowest states are too close to rank with confidence. DFT often gives a metal weak moments that the real one lacks, so this one's may not be real."]}, "run_times": {"this_property": ["r²SCAN relaxation in a fixed cell, 5 runs (8 atoms, 1,024 k-points, spin-polarised): from 7 s (2 steps) to 17 s (5 steps) on 16 vCPUs, summing to 57 s."]}}